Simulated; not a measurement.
{"formula": "Ni3PtSi4", "space_group": "Pmm2", "property": "Bader charges", "method": {"name": "r²SCAN, with Bader's analysis of the density", "program": "our DFT code", "known_error": "In our tests on over 100 crystals, our DFT code's and VASP's mean charges of an element differed by 0.01 e in the median, and by about 0.3 e at most, in perchlorates, where our DFT code's match a calculation with all the electrons."}, "notes": ["Sites are numbered by element in the order of the structure's list, and are given only where an element's atoms differ by 0.05 e or more.", "A Bader charge is not an oxidation state: in a salt it's usually smaller, and in an alloy it also counts how the atoms share the space.", "Our own script averages the atoms' charges, and gives any maximum of the density on a bond between two like atoms of a non-metal or metalloid to those atoms.", "Electrons between the atoms, as in an electride, count as an atom's unless the density has a maximum there.", "The values leave out spin–orbit coupling."], "caution": "The crystal's structure or ground state is in some doubt; see the notes after the results.", "values": {"mean_charges_e": {"Ni": -0.36, "Pt": -1.43, "Si": 0.63}, "charges_of_unlike_sites_e": {"Ni1": -0.39, "Ni2": -0.34, "Si1": 0.4, "Si2": 0.8, "Si3": 0.65}, "mean_basin_volumes_Å3": {"Ni": 11.7, "Pt": 19.0, "Si": 10.9}}, "structure": {"cell": {"a": 3.322, "b": 6.149, "c": 4.771}, "sites": [["Ni", "1a", 0, 0, 0], ["Ni", "2h", 0.5, 0.2373, 0.3245], ["Pt", "1b", 0, 0.5, 0.9993], ["Si", "1a", 0, 0, 0.5008], ["Si", "1b", 0, 0.5, 0.4958], ["Si", "2h", 0.5, 0.2327, 0.8119]], "relaxed_in": "r²SCAN", "starting_structure": "a calculated one from the Open Quantum Materials Database"}, "ground_state": {"method": "r²SCAN", "program": "our DFT code", "energy_above_hull_meV_per_atom": 104, "magnetic_order": "none"}, "notes_on_the_results": {"notes": ["The remaining notes are on the crystal's structure and ground state.", "Another structure of this formula, one built by analogy with a form of Ni₃PtGe₄, in space group Pm, lies 96 meV per atom below the crystal."]}, "run_times": {"this_property": ["Our DFT code, r²SCAN single point with Bader charges (8 atoms, 924 k-points): 54 s on 4 vCPUs (AMD EPYC)."]}}